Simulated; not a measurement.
{"formula": "PdSb3Se6", "space_group": "P2_1/m", "property": "electric field gradients and quadrupole couplings", "method": {"name": "r²SCAN+rVV10", "program": "dft", "known_error": "In our tests on 74 crystals, 83 quadrupole couplings of various elements lay typically 10% from the measured ones, and within 25% four times in five, though small ones can be far off."}, "notes": ["The gradients are for atoms at rest. Vzz is the tensor's principal value of largest size. A coupling is the size of eQVzz/h, for the isotope's tabulated quadrupole moment Q (Stone, IAEA, INDC(NDS)-0833, 2021). A site's number counts its element's sites in the structure's order.", "Spin–orbit coupling is left out, which can move the gradients at and beside Sb. In our tests it moved some heavy elements' by next to nothing, and Bi's in Bi₂Se₃ by over half."], "caution": "Some of these results are doubtful; see the notes after them.", "values": {"sites": {"Pd": {"Vzz_1e21_V_per_m2": null}, "Sb1": {"Vzz_1e21_V_per_m2": 13.4, "asymmetry": 0.63, "Vzz_axis": "at 47° to its shortest bond (to Se)", "isotope": "121Sb", "quadrupole_coupling_size_MHz": 176, "highest_NQR_line_MHz": 49.5}, "Sb2": {"Vzz_1e21_V_per_m2": -14.9, "asymmetry": 0.2, "Vzz_axis": "towards a neighbouring Se", "isotope": "121Sb", "quadrupole_coupling_size_MHz": 196, "highest_NQR_line_MHz": 58.4}, "Sb3": {"Vzz_1e21_V_per_m2": -11.9, "asymmetry": 0.13, "Vzz_axis": "at 59° to its shortest bond (to Se)", "isotope": "121Sb", "quadrupole_coupling_size_MHz": 156, "highest_NQR_line_MHz": 46.6}, "Se1": {"Vzz_1e21_V_per_m2": -9.67, "asymmetry": 0.32}, "Se2": {"Vzz_1e21_V_per_m2": 16.9, "asymmetry": 0.08}, "Se3": {"Vzz_1e21_V_per_m2": -31.2, "asymmetry": 0.25}, "Se4": {"Vzz_1e21_V_per_m2": 6.19, "asymmetry": 0.88}, "Se5": {"Vzz_1e21_V_per_m2": 18.3, "asymmetry": 0.58}, "Se6": {"Vzz_1e21_V_per_m2": -36.2, "asymmetry": 0.18}}}, "structure": {"cell": {"a": 9.79, "b": 3.852, "c": 15.046, "beta": 109.73}, "sites": [["Pd", "2e", 0.0619, 0.25, 0.1105], ["Sb", "2e", 0.1008, 0.25, 0.6435], ["Sb", "2e", 0.3258, 0.25, 0.4147], ["Sb", "2e", 0.6433, 0.25, 0.9398], ["Se", "2e", 0.1107, 0.25, 0.95], ["Se", "2e", 0.4722, 0.25, 0.5975], ["Se", "2e", 0.5436, 0.25, 0.1355], ["Se", "2e", 0.7682, 0.25, 0.8089], ["Se", "2e", 0.8409, 0.25, 0.5185], ["Se", "2e", 0.9407, 0.25, 0.2469]], "relaxed_in": "r²SCAN+rVV10", "starting_structure": "a calculated one from the Alexandria database"}, "ground_state": {"method": "r²SCAN+rVV10", "program": "dft", "energy_above_hull_meV_per_atom": 61, "magnetic_order": "none"}, "notes_on_the_results": {"notes": ["In 10²¹ V/m², Vzz comes out as −4.89 (asymmetry 0.62) at Pd. That isn't given as a value, since it's what is left of large parts that cancel, on which our codes have disagreed.", "By Löwdin's projections, Sb1's p orbital along the axis of Vzz holds 0.77 electrons, and the two across it 0.92 each on average; Sb2's p orbital along the axis of Vzz holds 0.91 electrons, and the two across it 0.80 each on average; Sb3's p orbital along the axis of Vzz holds 0.93 electrons, and the two across it 0.81 each on average. These counts move charge from anions to cations, so they compare only between sites with like neighbours, and to about 0.03 electron. In our tests an imbalance of under 0.2 electron followed the gradient poorly.", "At Se1, Se2, Se3, Se4, Se5 and Se6, a coarser mesh of k-points may change the gradient by up to a quarter, or by 0.04 × 10²¹ V/m² where it is small.", "Where the asymmetry is near 1, Vzz's sign and axis say little.", "The remaining notes are on the crystal's structure and ground state.", "The crystal's relaxation moved far from the starting structure."]}, "run_times": {"this_property": ["r²SCAN+rVV10 single point with electric field gradients, 2 runs (20 atoms): 29 s (180 k-points) and 52 s (400 k-points) on 16 vCPUs (AMD EPYC).", "r²SCAN+rVV10 single point (20 atoms, 180 k-points): 39 s on 16 vCPUs (AMD EPYC).", "Together these used 32 vCPU-minutes."]}}